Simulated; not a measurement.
{"material": "amorphous Be₀.₉La₀.₁O₁.₀₅ on GaN", "family": "amorphous insulators on GaN and silicon carbide", "design": {"channel": "GaN", "host": "Be", "guest": "La", "share": 0.1, "nitrogen": 0}, "what": "one periodic stack of amorphous Be₀.₉La₀.₁O₁.₀₅ and GaN(0001), with two interfaces", "formula": "Be68Ga120La8H18N120O89", "method": "Quenched from the melt with the learned potential PET-MAD, and partly relaxed in r²SCAN with the channel's inner planes held. The barriers use this stack's line-up, HSE06 edges for the channel, and dielectric-dependent PBE0 edges for the vibrating glass. The channel is two mirrored halves, whose backs are capped with hydrogen and face each other across a gap.", "check_against_measurements": {"summary": "Barriers for holes were compared with 18 photoemission values from three groups, mostly of simple oxides on GaN. A change of insulator within one group's values was 0.63 eV off, against 1.03 eV for predicting no change, but among the metal oxides alone it was hardly better than predicting no change. Barriers for electrons failed the same check (1.6 eV off, no better than no change), and oxynitrides, the interface's own dipole and the other properties are unchecked.", "properties": {"barrier for holes": {"bar": "missed, with an error in a change of 0.63 eV, where 0.5 was allowed and predicting no change gives 1.03", "least_change_taken_as_resolved": "0.65 eV"}}, "failed": {"barrier for electrons": "an error in a change of 1.63 eV, against a bar of 0.50 and 1.60 for predicting no change"}}, "known_limit": "Against 12 measured cases on GaN and SiC, ten of this method's conduction edges were within about 0.8 eV, as often high as low. MgO's was about 3 eV too low, and that of an oxide of Al and Ti 1.5 eV too high. So a change in the barrier for electrons between insulators was no better than predicting none.", "caveats": ["By our own rule, a cell is partly crystallised if its cations' strongest Bragg peak is over half a perfect crystal's. Glassy ones have 0.15 to 0.4 of it, and some lie between.", "The hybrid's gaps of these glasses can miss those of real films by about 2 eV either way. Silica's is 9.9 eV against a measured 8.9 (Afanas'ev and Stesmans, 2000), and MgO's barriers on GaN are 2.3 eV for holes and 0.1 for electrons, against a measured 1.2 and 2.8 (Supardan and colleagues, 2019)."], "quench_ps": 14.7, "partly_crystallised": false, "strongest_bragg_peak_of_the_cations": 0.147, "barriers_ev": {"electrons": 2.698, "holes": 1.653}, "r2scan_gap_at_one_k_point_ev": 2.361, "largest_force_left_ev_angstrom": 0.076, "structure_from_learned_potential": {"lattice_angstrom": [[9.567, 5.524, 0.0], [-9.567, 5.524, 0.0], [0.0, 0.0, 45.789]], "sites_fractional": [["Ga", 0.0049, 0.5019, 0.6112], ["Ga", 0.1774, 0.8415, 0.6151], ["Ga", 0.0061, 0.0105, 0.6145], ["Ga", 0.1642, 0.3379, 0.6138], ["Ga", 0.345, 0.6748, 0.6127], ["Ga", 0.3422, 0.1683, 0.6098], ["Ga", 0.5012, 0.4974, 0.6149], ["Ga", 0.6736, 0.8396, 0.6112], ["Ga", 0.5078, 0.0054, 0.6108], ["Ga", 0.671, 0.3406, 0.6122], ["Ga", 0.8419, 0.6716, 0.6114], ["Ga", 0.8352, 0.1689, 0.612], ["N", 0.1738, 0.6721, 0.6005], ["N", 0.3384, 0.9995, 0.597], ["N", 0.173, 0.1739, 0.6002], ["N", 0.3346, 0.5012, 0.6], ["N", 0.5076, 0.8393, 0.5974], ["N", 0.5067, 0.3392, 0.5974], ["N", 0.6691, 0.6675, 0.6003], ["N", 0.8406, 0.0057, 0.5981], ["N", 0.6725, 0.1746, 0.5983], ["N", 0.8394, 0.5044, 0.5971], ["N", 0.01, 0.8446, 0.6005], ["N", 0.0008, 0.334, 0.5978], ["Ga", 0.1679, 0.6681, 0.5567], ["Ga", 0.3335, 0.999, 0.5554], ["Ga", 0.1669, 0.1676, 0.5566], ["Ga", 0.3336, 0.4996, 0.5568], ["Ga", 0.5007, 0.8341, 0.5554], ["Ga", 0.5015, 0.3348, 0.5555], ["Ga", 0.6663, 0.6659, 0.5566], ["Ga", 0.8347, 0.0008, 0.5558], ["Ga", 0.6676, 0.1682, 0.5558], ["Ga", 0.8337, 0.5002, 0.5554], ["Ga", 0.0023, 0.8357, 0.5568], ["Ga", 0.0001, 0.3332, 0.5556], ["N", 0.0, 0.5, 0.5421], ["N", 0.1667, 0.8333, 0.5421], ["N", 0.0, 0.0, 0.5421], ["N", 0.1667, 0.3333, 0.5421], ["N", 0.3333, 0.6667, 0.5421], ["N", 0.3333, 0.1667, 0.5421], ["N", 0.5, 0.5, 0.5421], ["N", 0.6667, 0.8333, 0.5421], ["N", 0.5, 0.0, 0.5421], ["N", 0.6667, 0.3333, 0.5421], ["N", 0.8333, 0.6667, 0.5421], ["N", 0.8333, 0.1667, 0.5421], ["Ga", 0.0, 0.5, 0.4993], ["Ga", 0.1667, 0.8333, 0.4993], ["Ga", 0.0, 0.0, 0.4993], ["Ga", 0.1667, 0.3333, 0.4993], ["Ga", 0.3333, 0.6667, 0.4993], ["Ga", 0.3333, 0.1667, 0.4993], ["Ga", 0.5, 0.5, 0.4993], ["Ga", 0.6667, 0.8333, 0.4993], ["Ga", 0.5, 0.0, 0.4993], ["Ga", 0.6667, 0.3333, 0.4993], ["Ga", 0.8333, 0.6667, 0.4993], ["Ga", 0.8333, 0.1667, 0.4993], ["N", 0.1667, 0.6667, 0.4853], ["N", 0.3333, 1.0, 0.4853], ["N", 0.1667, 0.1667, 0.4853], ["N", 0.3333, 0.5, 0.4853], ["N", 0.5, 0.8333, 0.4853], ["N", 0.5, 0.3333, 0.4853], ["N", 0.6667, 0.6667, 0.4853], ["N", 0.8333, 1.0, 0.4853], ["N", 0.6667, 0.1667, 0.4853], ["N", 0.8333, 0.5, 0.4853], ["N", 0.0, 0.8333, 0.4853], ["N", 1.0, 0.3333, 0.4853], ["Ga", 0.1667, 0.6667, 0.4426], ["Ga", 0.3333, 1.0, 0.4426], ["Ga", 0.1667, 0.1667, 0.4426], ["Ga", 0.3333, 0.5, 0.4426], ["Ga", 0.5, 0.8333, 0.4426], ["Ga", 0.5, 0.3333, 0.4426], ["Ga", 0.6667, 0.6667, 0.4426], ["Ga", 0.8333, 1.0, 0.4426], ["Ga", 0.6667, 0.1667, 0.4426], ["Ga", 0.8333, 0.5, 0.4426], ["Ga", 0.0, 0.8333, 0.4426], ["Ga", 1.0, 0.3333, 0.4426], ["N", 0.0, 0.5, 0.4286], ["N", 0.1667, 0.8333, 0.4286], ["N", 0.0, 0.0, 0.4286], ["N", 0.1667, 0.3333, 0.4286], ["N", 0.3333, 0.6667, 0.4286], ["N", 0.3333, 0.1667, 0.4286], ["N", 0.5, 0.5, 0.4286], ["N", 0.6667, 0.8333, 0.4286], ["N", 0.5, 0.0, 0.4286], ["N", 0.6667, 0.3333, 0.4286], ["N", 0.8333, 0.6667, 0.4286], ["N", 0.8333, 0.1667, 0.4286], ["Ga", 0.0, 0.5, 0.3859], ["Ga", 0.1667, 0.8333, 0.3859], ["Ga", 0.0, 0.0, 0.3859], ["Ga", 0.1667, 0.3333, 0.3859], ["Ga", 0.3333, 0.6667, 0.3859], ["Ga", 0.3333, 0.1667, 0.3859], ["Ga", 0.5, 0.5, 0.3859], ["Ga", 0.6667, 0.8333, 0.3859], ["Ga", 0.5, 0.0, 0.3859], ["Ga", 0.6667, 0.3333, 0.3859], ["Ga", 0.8333, 0.6667, 0.3859], ["Ga", 0.8333, 0.1667, 0.3859], ["N", 0.1667, 0.6667, 0.3719], ["N", 0.3333, 1.0, 0.3719], ["N", 0.1667, 0.1667, 0.3719], ["N", 0.3333, 0.5, 0.3719], ["N", 0.5, 0.8333, 0.3719], ["N", 0.5, 0.3333, 0.3719], ["N", 0.6667, 0.6667, 0.3719], ["N", 0.8333, 1.0, 0.3719], ["N", 0.6667, 0.1667, 0.3719], ["N", 0.8333, 0.5, 0.3719], ["N", 0.0, 0.8333, 0.3719], ["N", 1.0, 0.3333, 0.3719], ["H", 0.3333, 1.0, 0.3496], ["H", 0.1667, 0.1667, 0.3496], ["H", 0.3333, 0.5, 0.3496], ["H", 0.5, 0.8333, 0.3496], ["H", 0.6667, 0.6667, 0.3496], ["H", 0.6667, 0.1667, 0.3496], ["H", 0.8333, 0.5, 0.3496], ["H", 0.0, 0.8333, 0.3496], ["H", 1.0, 0.3333, 0.3496], ["Ga", 0.0, 0.4968, 0.0019], ["Ga", 0.1645, 0.827, 0.0009], ["Ga", 0.9981, 0.9915, 0.9999], ["Ga", 0.1584, 0.3176, 0.998], ["Ga", 0.3386, 0.6754, 0.9985], ["Ga", 0.3302, 0.1599, 0.9996], ["Ga", 0.504, 0.4982, 0.9977], ["Ga", 0.6698, 0.8286, 0.001], ["Ga", 0.5049, 0.0035, 0.0019], ["Ga", 0.6688, 0.3344, 0.0006], ["Ga", 0.8329, 0.6624, 0.0017], ["Ga", 0.8325, 0.1656, 0.0011], ["N", 0.1698, 0.6629, 0.0147], ["N", 0.3326, 0.9953, 0.0137], ["N", 0.1654, 0.159, 0.0145], ["N", 0.3314, 0.497, 0.009], ["N", 0.5053, 0.8345, 0.0145], ["N", 0.4971, 0.3289, 0.0129], ["N", 0.665, 0.6596, 0.0152], ["N", 0.8353, 0.9985, 0.0137], ["N", 0.669, 0.1702, 0.0155], ["N", 0.8326, 0.4974, 0.0155], ["N", 0.9988, 0.828, 0.0153], ["N", 0.0027, 0.3306, 0.0145], ["Ga", 0.1674, 0.6663, 0.0569], ["Ga", 0.3329, 0.9997, 0.0566], ["Ga", 0.1666, 0.1657, 0.0566], ["Ga", 0.3331, 0.4995, 0.0549], ["Ga", 0.5007, 0.8333, 0.0569], ["Ga", 0.4995, 0.3329, 0.0561], ["Ga", 0.6663, 0.6653, 0.0571], ["Ga", 0.8339, 0.9998, 0.0565], ["Ga", 0.6673, 0.1677, 0.0574], ["Ga", 0.8331, 0.4997, 0.0574], ["Ga", 0.9999, 0.8328, 0.0572], ["Ga", 0.0009, 0.333, 0.0567], ["N", 0.0, 0.5, 0.0707], ["N", 0.1667, 0.8333, 0.0707], ["N", 0.0, 0.0, 0.0707], ["N", 0.1667, 0.3333, 0.0707], ["N", 0.3333, 0.6667, 0.0707], ["N", 0.3333, 0.1667, 0.0707], ["N", 0.5, 0.5, 0.0707], ["N", 0.6667, 0.8333, 0.0707], ["N", 0.5, 0.0, 0.0707], ["N", 0.6667, 0.3333, 0.0707], ["N", 0.8333, 0.6667, 0.0707], ["N", 0.8333, 0.1667, 0.0707], ["Ga", 0.0, 0.5, 0.1134], ["Ga", 0.1667, 0.8333, 0.1134], ["Ga", 0.0, 0.0, 0.1134], ["Ga", 0.1667, 0.3333, 0.1134], ["Ga", 0.3333, 0.6667, 0.1134], ["Ga", 0.3333, 0.1667, 0.1134], ["Ga", 0.5, 0.5, 0.1134], ["Ga", 0.6667, 0.8333, 0.1134], ["Ga", 0.5, 0.0, 0.1134], ["Ga", 0.6667, 0.3333, 0.1134], ["Ga", 0.8333, 0.6667, 0.1134], ["Ga", 0.8333, 0.1667, 0.1134], ["N", 0.1667, 0.6667, 0.1274], ["N", 0.3333, 1.0, 0.1274], ["N", 0.1667, 0.1667, 0.1274], ["N", 0.3333, 0.5, 0.1274], ["N", 0.5, 0.8333, 0.1274], ["N", 0.5, 0.3333, 0.1274], ["N", 0.6667, 0.6667, 0.1274], ["N", 0.8333, 1.0, 0.1274], ["N", 0.6667, 0.1667, 0.1274], ["N", 0.8333, 0.5, 0.1274], ["N", 0.0, 0.8333, 0.1274], ["N", 1.0, 0.3333, 0.1274], ["Ga", 0.1667, 0.6667, 0.1702], ["Ga", 0.3333, 1.0, 0.1702], ["Ga", 0.1667, 0.1667, 0.1702], ["Ga", 0.3333, 0.5, 0.1702], ["Ga", 0.5, 0.8333, 0.1702], ["Ga", 0.5, 0.3333, 0.1702], ["Ga", 0.6667, 0.6667, 0.1702], ["Ga", 0.8333, 1.0, 0.1702], ["Ga", 0.6667, 0.1667, 0.1702], ["Ga", 0.8333, 0.5, 0.1702], ["Ga", 0.0, 0.8333, 0.1702], ["Ga", 1.0, 0.3333, 0.1702], ["N", 0.0, 0.5, 0.1841], ["N", 0.1667, 0.8333, 0.1841], ["N", 0.0, 0.0, 0.1841], ["N", 0.1667, 0.3333, 0.1841], ["N", 0.3333, 0.6667, 0.1841], ["N", 0.3333, 0.1667, 0.1841], ["N", 0.5, 0.5, 0.1841], ["N", 0.6667, 0.8333, 0.1841], ["N", 0.5, 0.0, 0.1841], ["N", 0.6667, 0.3333, 0.1841], ["N", 0.8333, 0.6667, 0.1841], ["N", 0.8333, 0.1667, 0.1841], ["Ga", 0.0, 0.5, 0.2269], ["Ga", 0.1667, 0.8333, 0.2269], ["Ga", 0.0, 0.0, 0.2269], ["Ga", 0.1667, 0.3333, 0.2269], ["Ga", 0.3333, 0.6667, 0.2269], ["Ga", 0.3333, 0.1667, 0.2269], ["Ga", 0.5, 0.5, 0.2269], ["Ga", 0.6667, 0.8333, 0.2269], ["Ga", 0.5, 0.0, 0.2269], ["Ga", 0.6667, 0.3333, 0.2269], ["Ga", 0.8333, 0.6667, 0.2269], ["Ga", 0.8333, 0.1667, 0.2269], ["N", 0.1667, 0.6667, 0.2409], ["N", 0.3333, 1.0, 0.2409], ["N", 0.1667, 0.1667, 0.2409], ["N", 0.3333, 0.5, 0.2409], ["N", 0.5, 0.8333, 0.2409], ["N", 0.5, 0.3333, 0.2409], ["N", 0.6667, 0.6667, 0.2409], ["N", 0.8333, 1.0, 0.2409], ["N", 0.6667, 0.1667, 0.2409], ["N", 0.8333, 0.5, 0.2409], ["N", 0.0, 0.8333, 0.2409], ["N", 1.0, 0.3333, 0.2409], ["H", 0.3333, 1.0, 0.2631], ["H", 0.1667, 0.1667, 0.2631], ["H", 0.3333, 0.5, 0.2631], ["H", 0.5, 0.8333, 0.2631], ["H", 0.6667, 0.6667, 0.2631], ["H", 0.6667, 0.1667, 0.2631], ["H", 0.8333, 0.5, 0.2631], ["H", 0.0, 0.8333, 0.2631], ["H", 1.0, 0.3333, 0.2631], ["Be", 0.8391, 0.5041, 0.9505], ["O", 0.7835, 0.5354, 0.786], ["Be", 0.2127, 0.726, 0.9462], ["Be", 0.9806, 0.8635, 0.7663], ["Be", 0.6331, 0.2167, 0.7599], ["La", 0.7149, 0.3485, 0.8847], ["O", 0.7586, 0.5195, 0.7023], ["O", 0.6245, 0.2538, 0.7965], ["Be", 0.6783, 0.8313, 0.7152], ["Be", 0.5413, 0.8018, 0.6661], ["O", 0.0997, 0.5202, 0.824], ["O", 0.0935, 0.2274, 0.9612], ["Be", 0.6708, 0.1206, 0.6662], ["Be", 0.9702, 0.9521, 0.9266], ["O", 0.4775, 0.318, 0.8347], ["O", 0.8279, 0.7835, 0.7819], ["O", 0.8011, 0.6153, 0.8777], ["O", 0.2761, 0.1598, 0.7327], ["O", 0.1101, 0.3324, 0.6544], ["Be", 0.132, 0.1612, 0.8883], ["O", 0.5021, 0.4553, 0.729], ["Be", 0.5402, 0.4757, 0.8456], ["Be", 0.262, 0.9739, 0.7867], ["O", 0.9919, 0.0138, 0.8255], ["Be", 0.8614, 0.5124, 0.6555], ["Be", 0.4578, 0.4967, 0.758], ["O", 0.4475, 0.9842, 0.8609], ["La", 0.517, 0.7353, 0.8116], ["Be", 0.8272, 0.0067, 0.6656], ["Be", 0.7229, 0.0271, 0.7532], ["Be", 0.9388, 0.6486, 0.8959], ["Be", 0.7955, 0.2568, 0.7156], ["O", 0.8487, 0.8719, 0.8694], ["Be", 0.8943, 0.2785, 0.7645], ["O", 0.8691, 0.1397, 0.7414], ["O", 0.1349, 0.0048, 0.7819], ["O", 0.2852, 0.6639, 0.7807], ["Be", 0.3675, 0.1334, 0.9302], ["O", 0.5092, 0.7792, 0.858], ["Be", 0.5548, 0.3754, 0.945], ["Be", 0.9871, 0.2965, 0.8901], ["Be", 0.4132, 0.3334, 0.8905], ["Be", 0.3393, 0.946, 0.8345], ["O", 0.5106, 0.2886, 0.6922], ["Be", 0.9303, 0.0537, 0.723], ["O", 0.3873, 0.1629, 0.6475], ["O", 0.9485, 0.7451, 0.8297], ["O", 0.2216, 0.7979, 0.8231], ["Be", 0.3351, 0.9696, 0.8821], ["Be", 0.8084, 0.6073, 0.8434], ["Be", 0.3164, 0.2618, 0.8412], ["O", 0.675, 0.7894, 0.9629], ["O", 0.7253, 0.7139, 0.7241], ["O", 0.6123, 0.0601, 0.7643], ["O", 0.6814, 0.711, 0.915], ["Be", 0.9732, 0.4878, 0.8467], ["Be", 0.5268, 0.1586, 0.7049], ["Be", 0.695, 0.6079, 0.7942], ["La", 0.4084, 0.8234, 0.7403], ["O", 0.1333, 0.7894, 0.9616], ["Be", 0.1454, 0.0558, 0.7504], ["Be", 0.748, 0.4081, 0.8056], ["O", 0.9911, 0.0405, 0.6553], ["Be", 0.7778, 0.735, 0.8882], ["O", 0.4756, 0.2871, 0.9166], ["O", 0.3621, 0.0616, 0.812], ["Be", 0.6659, 0.1162, 0.7971], ["O", 0.0188, 0.7404, 0.7678], ["Be", 0.2186, 0.5119, 0.8415], ["O", 0.9778, 0.4752, 0.6513], ["Be", 0.2847, 0.3918, 0.801], ["O", 0.8223, 0.182, 0.9616], ["Be", 0.1499, 0.9366, 0.9026], ["O", 0.017, 0.9529, 0.9605], ["Be", 0.121, 0.0875, 0.8078], ["Be", 0.0091, 0.2882, 0.725], ["Be", 0.4868, 0.8911, 0.9479], ["O", 0.9986, 0.964, 0.7374], ["O", 0.0521, 0.3912, 0.7539], ["Be", 0.2084, 0.2029, 0.7095], ["O", 0.6642, 0.1612, 0.6977], ["O", 0.532, 0.7722, 0.6991], ["O", 0.3393, 0.5057, 0.8251], ["La", 0.337, 0.5192, 0.6859], ["O", 0.184, 0.9135, 0.8684], ["O", 0.689, 0.8719, 0.651], ["O", 0.8364, 0.6543, 0.96], ["Be", 0.0002, 0.7918, 0.9497], ["O", 0.8823, 0.5103, 0.9168], ["Be", 0.6838, 0.6592, 0.9484], ["O", 0.9981, 0.1638, 0.8808], ["O", 0.3564, 0.7519, 0.9601], ["La", 0.8832, 0.1429, 0.835], ["O", 0.3141, 0.9954, 0.9139], ["La", 0.4425, 0.6449, 0.8981], ["O", 0.6606, 0.5978, 0.8282], ["O", 0.3045, 0.1569, 0.9593], ["Be", 0.9302, 0.875, 0.8415], ["O", 0.3065, 0.9472, 0.7568], ["O", 0.2752, 0.2403, 0.8737], ["O", 0.1228, 0.0702, 0.9147], ["La", 0.919, 0.8026, 0.69], ["Be", 0.2218, 0.51, 0.7581], ["O", 0.9436, 0.3418, 0.7005], ["O", 0.8147, 0.4609, 0.8364], ["O", 0.3709, 0.005, 0.7], ["O", 0.162, 0.6264, 0.9203], ["O", 0.8162, 0.9588, 0.6991], ["O", 0.8211, 0.1575, 0.6538], ["O", 0.9994, 0.8072, 0.9146], ["O", 0.066, 0.1952, 0.7086], ["O", 0.6708, 0.1672, 0.915], ["O", 0.5385, 0.0347, 0.9624], ["Be", 0.4639, 0.2994, 0.7249], ["O", 0.7108, 0.3813, 0.652], ["Be", 0.1026, 0.1995, 0.6704], ["Be", 0.6532, 0.0295, 0.9045], ["O", 0.2577, 0.5875, 0.726], ["Be", 0.9679, 0.2391, 0.9462], ["Be", 0.6607, 0.5565, 0.7198], ["Be", 0.146, 0.6029, 0.8873], ["Be", 0.3854, 0.03, 0.6607], ["Be", 0.848, 0.9994, 0.8871], ["O", 0.3992, 0.6927, 0.6513], ["Be", 0.1934, 0.662, 0.8072], ["Be", 0.148, 0.12, 0.9497], ["O", 0.2352, 0.8878, 0.6541], ["Be", 0.5743, 0.9495, 0.8546], ["O", 0.7189, 0.0264, 0.875], ["O", 0.5716, 0.886, 0.9215], ["O", 0.8817, 0.6603, 0.65], ["La", 0.9837, 0.5653, 0.7365], ["O", 0.8359, 0.2219, 0.7947], ["Be", 0.3548, 0.0642, 0.7345], ["Be", 0.681, 0.1688, 0.9488], ["O", 0.9224, 0.3455, 0.866], ["O", 0.0998, 0.7673, 0.7047], ["O", 0.2254, 0.5363, 0.8741], ["O", 0.2238, 0.2426, 0.8138], ["O", 0.5797, 0.6153, 0.7744], ["Be", 0.9124, 0.6927, 0.7937], ["O", 0.5107, 0.1984, 0.7389], ["O", 0.5006, 0.4802, 0.8778], ["Be", 0.4105, 0.2909, 0.6663], ["O", 0.8474, 0.9774, 0.9208], ["Be", 0.4868, 0.2115, 0.8139], ["O", 0.788, 0.3192, 0.746], ["Be", 0.9708, 0.3414, 0.6662], ["Be", 0.2255, 0.8694, 0.6876], ["Be", 0.1015, 0.7736, 0.8479], ["O", 0.0439, 0.635, 0.8699], ["Be", 0.6568, 0.4, 0.6815], ["O", 0.6619, 0.8675, 0.7503], ["Be", 0.0132, 0.4865, 0.9306], ["O", 0.2646, 0.2572, 0.6799], ["O", 0.4768, 0.454, 0.6541], ["Be", 0.7105, 0.7533, 0.7581], ["O", 0.9681, 0.4927, 0.9633], ["O", 0.6763, 0.3509, 0.9587], ["Be", 0.7018, 0.8568, 0.9314], ["O", 0.5258, 0.024, 0.6514], ["O", 0.5483, 0.5037, 0.9574], ["O", 0.0037, 0.344, 0.9212], ["O", 0.307, 0.4314, 0.7681], ["O", 0.6305, 0.9956, 0.8207]]}, "structure_after_r2scan": {"lattice_angstrom": [[9.567, 5.524, 0.0], [-9.567, 5.524, 0.0], [0.0, 0.0, 45.789]], "sites_fractional": [["Ga", 0.0003, 0.5004, 0.6112], ["Ga", 0.1722, 0.8389, 0.6148], ["Ga", 0.0008, 0.0087, 0.6146], ["Ga", 0.1589, 0.3364, 0.6138], ["Ga", 0.3409, 0.6733, 0.6124], ["Ga", 0.3371, 0.1659, 0.6095], ["Ga", 0.4961, 0.4947, 0.6149], ["Ga", 0.6687, 0.8374, 0.6114], ["Ga", 0.5027, 0.0034, 0.6107], ["Ga", 0.6667, 0.3391, 0.6118], ["Ga", 0.8373, 0.6702, 0.6112], ["Ga", 0.8303, 0.1671, 0.6121], ["N", 0.1695, 0.6701, 0.6002], ["N", 0.3341, 0.9974, 0.5968], ["N", 0.1681, 0.1725, 0.6003], ["N", 0.3303, 0.4992, 0.5999], ["N", 0.5039, 0.8381, 0.5972], ["N", 0.502, 0.3369, 0.5973], ["N", 0.6646, 0.6657, 0.6002], ["N", 0.836, 0.004, 0.5981], ["N", 0.6682, 0.1728, 0.5982], ["N", 0.8356, 0.5035, 0.597], ["N", 0.0058, 0.8433, 0.6003], ["N", 0.996, 0.3323, 0.5977], ["Ga", 0.1674, 0.6679, 0.5568], ["Ga", 0.3332, 0.9989, 0.5553], ["Ga", 0.1662, 0.1676, 0.5567], ["Ga", 0.3329, 0.4993, 0.5568], ["Ga", 0.5004, 0.834, 0.5554], ["Ga", 0.5011, 0.3346, 0.5556], ["Ga", 0.6657, 0.6657, 0.5567], ["Ga", 0.8341, 0.0007, 0.5559], ["Ga", 0.6671, 0.1679, 0.5558], ["Ga", 0.8334, 0.5, 0.5553], ["Ga", 0.0018, 0.8357, 0.5568], ["Ga", 0.9995, 0.333, 0.5556], ["N", 0.0, 0.5, 0.5421], ["N", 0.1667, 0.8333, 0.5421], ["N", 0.0, 0.0, 0.5421], ["N", 0.1667, 0.3333, 0.5421], ["N", 0.3333, 0.6667, 0.5421], ["N", 0.3333, 0.1667, 0.5421], ["N", 0.5, 0.5, 0.5421], ["N", 0.6667, 0.8333, 0.5421], ["N", 0.5, 0.0, 0.5421], ["N", 0.6667, 0.3333, 0.5421], ["N", 0.8333, 0.6667, 0.5421], ["N", 0.8333, 0.1667, 0.5421], ["Ga", 0.0, 0.5, 0.4993], ["Ga", 0.1667, 0.8333, 0.4993], ["Ga", 0.0, 0.0, 0.4993], ["Ga", 0.1667, 0.3333, 0.4993], ["Ga", 0.3333, 0.6667, 0.4993], ["Ga", 0.3333, 0.1667, 0.4993], ["Ga", 0.5, 0.5, 0.4993], ["Ga", 0.6667, 0.8333, 0.4993], ["Ga", 0.5, 0.0, 0.4993], ["Ga", 0.6667, 0.3333, 0.4993], ["Ga", 0.8333, 0.6667, 0.4993], ["Ga", 0.8333, 0.1667, 0.4993], ["N", 0.1667, 0.6667, 0.4853], ["N", 0.3333, 1.0, 0.4853], ["N", 0.1667, 0.1667, 0.4853], ["N", 0.3333, 0.5, 0.4853], ["N", 0.5, 0.8333, 0.4853], ["N", 0.5, 0.3333, 0.4853], ["N", 0.6667, 0.6667, 0.4853], ["N", 0.8333, 1.0, 0.4853], ["N", 0.6667, 0.1667, 0.4853], ["N", 0.8333, 0.5, 0.4853], ["N", 0.0, 0.8333, 0.4853], ["N", 1.0, 0.3333, 0.4853], ["Ga", 0.1667, 0.6667, 0.4426], ["Ga", 0.3333, 1.0, 0.4426], ["Ga", 0.1667, 0.1667, 0.4426], ["Ga", 0.3333, 0.5, 0.4426], ["Ga", 0.5, 0.8333, 0.4426], ["Ga", 0.5, 0.3333, 0.4426], ["Ga", 0.6667, 0.6667, 0.4426], ["Ga", 0.8333, 1.0, 0.4426], ["Ga", 0.6667, 0.1667, 0.4426], ["Ga", 0.8333, 0.5, 0.4426], ["Ga", 0.0, 0.8333, 0.4426], ["Ga", 1.0, 0.3333, 0.4426], ["N", 0.0, 0.5, 0.4286], ["N", 0.1667, 0.8333, 0.4286], ["N", 0.0, 0.0, 0.4286], ["N", 0.1667, 0.3333, 0.4286], ["N", 0.3333, 0.6667, 0.4286], ["N", 0.3333, 0.1667, 0.4286], ["N", 0.5, 0.5, 0.4286], ["N", 0.6667, 0.8333, 0.4286], ["N", 0.5, 0.0, 0.4286], ["N", 0.6667, 0.3333, 0.4286], ["N", 0.8333, 0.6667, 0.4286], ["N", 0.8333, 0.1667, 0.4286], ["Ga", 0.0, 0.5, 0.3859], ["Ga", 0.1667, 0.8333, 0.3859], ["Ga", 0.0, 0.0, 0.3859], ["Ga", 0.1667, 0.3333, 0.3859], ["Ga", 0.3333, 0.6667, 0.3859], ["Ga", 0.3333, 0.1667, 0.3859], ["Ga", 0.5, 0.5, 0.3859], ["Ga", 0.6667, 0.8333, 0.3859], ["Ga", 0.5, 0.0, 0.3859], ["Ga", 0.6667, 0.3333, 0.3859], ["Ga", 0.8333, 0.6667, 0.3859], ["Ga", 0.8333, 0.1667, 0.3859], ["N", 0.1667, 0.6667, 0.3719], ["N", 0.3333, 1.0, 0.3719], ["N", 0.1667, 0.1667, 0.3719], ["N", 0.3333, 0.5, 0.3719], ["N", 0.5, 0.8333, 0.3719], ["N", 0.5, 0.3333, 0.3719], ["N", 0.6667, 0.6667, 0.3719], ["N", 0.8333, 1.0, 0.3719], ["N", 0.6667, 0.1667, 0.3719], ["N", 0.8333, 0.5, 0.3719], ["N", 0.0, 0.8333, 0.3719], ["N", 1.0, 0.3333, 0.3719], ["H", 0.3333, 1.0, 0.3496], ["H", 0.1667, 0.1667, 0.3496], ["H", 0.3333, 0.5, 0.3496], ["H", 0.5, 0.8333, 0.3496], ["H", 0.6667, 0.6667, 0.3496], ["H", 0.6667, 0.1667, 0.3496], ["H", 0.8333, 0.5, 0.3496], ["H", 0.0, 0.8333, 0.3496], ["H", 1.0, 0.3333, 0.3496], ["Ga", 0.9981, 0.4972, 0.0019], ["Ga", 0.163, 0.8276, 0.0009], ["Ga", 0.9963, 0.9916, 0.0001], ["Ga", 0.1578, 0.3184, 0.9982], ["Ga", 0.3363, 0.6748, 0.9988], ["Ga", 0.3287, 0.1603, 0.9995], ["Ga", 0.5018, 0.4989, 0.9981], ["Ga", 0.6679, 0.8291, 0.0012], ["Ga", 0.5039, 0.0027, 0.0021], ["Ga", 0.6673, 0.3359, 0.0002], ["Ga", 0.8315, 0.6631, 0.0019], ["Ga", 0.8319, 0.166, 0.0013], ["N", 0.1678, 0.6635, 0.0147], ["N", 0.3319, 0.996, 0.0136], ["N", 0.1641, 0.1592, 0.0145], ["N", 0.33, 0.4974, 0.0095], ["N", 0.5033, 0.8338, 0.0147], ["N", 0.4956, 0.3294, 0.013], ["N", 0.6641, 0.6607, 0.0152], ["N", 0.8337, 0.9986, 0.0139], ["N", 0.6681, 0.1713, 0.0152], ["N", 0.8313, 0.498, 0.0156], ["N", 0.9978, 0.8285, 0.0153], ["N", 0.0016, 0.3312, 0.0144], ["Ga", 0.1671, 0.6663, 0.0568], ["Ga", 0.3328, 0.9998, 0.0565], ["Ga", 0.1664, 0.1658, 0.0566], ["Ga", 0.3327, 0.4996, 0.055], ["Ga", 0.5004, 0.8331, 0.0569], ["Ga", 0.4994, 0.3329, 0.056], ["Ga", 0.6662, 0.6655, 0.0571], ["Ga", 0.8338, 0.9998, 0.0566], ["Ga", 0.6672, 0.1681, 0.0572], ["Ga", 0.8328, 0.4997, 0.0573], ["Ga", 0.9997, 0.8328, 0.0572], ["Ga", 0.0008, 0.3332, 0.0567], ["N", 0.0, 0.5, 0.0707], ["N", 0.1667, 0.8333, 0.0707], ["N", 0.0, 0.0, 0.0707], ["N", 0.1667, 0.3333, 0.0707], ["N", 0.3333, 0.6667, 0.0707], ["N", 0.3333, 0.1667, 0.0707], ["N", 0.5, 0.5, 0.0707], ["N", 0.6667, 0.8333, 0.0707], ["N", 0.5, 0.0, 0.0707], ["N", 0.6667, 0.3333, 0.0707], ["N", 0.8333, 0.6667, 0.0707], ["N", 0.8333, 0.1667, 0.0707], ["Ga", 0.0, 0.5, 0.1134], ["Ga", 0.1667, 0.8333, 0.1134], ["Ga", 0.0, 0.0, 0.1134], ["Ga", 0.1667, 0.3333, 0.1134], ["Ga", 0.3333, 0.6667, 0.1134], ["Ga", 0.3333, 0.1667, 0.1134], ["Ga", 0.5, 0.5, 0.1134], ["Ga", 0.6667, 0.8333, 0.1134], ["Ga", 0.5, 0.0, 0.1134], ["Ga", 0.6667, 0.3333, 0.1134], ["Ga", 0.8333, 0.6667, 0.1134], ["Ga", 0.8333, 0.1667, 0.1134], ["N", 0.1667, 0.6667, 0.1274], ["N", 0.3333, 1.0, 0.1274], ["N", 0.1667, 0.1667, 0.1274], ["N", 0.3333, 0.5, 0.1274], ["N", 0.5, 0.8333, 0.1274], ["N", 0.5, 0.3333, 0.1274], ["N", 0.6667, 0.6667, 0.1274], ["N", 0.8333, 1.0, 0.1274], ["N", 0.6667, 0.1667, 0.1274], ["N", 0.8333, 0.5, 0.1274], ["N", 0.0, 0.8333, 0.1274], ["N", 1.0, 0.3333, 0.1274], ["Ga", 0.1667, 0.6667, 0.1702], ["Ga", 0.3333, 1.0, 0.1702], ["Ga", 0.1667, 0.1667, 0.1702], ["Ga", 0.3333, 0.5, 0.1702], ["Ga", 0.5, 0.8333, 0.1702], ["Ga", 0.5, 0.3333, 0.1702], ["Ga", 0.6667, 0.6667, 0.1702], ["Ga", 0.8333, 1.0, 0.1702], ["Ga", 0.6667, 0.1667, 0.1702], ["Ga", 0.8333, 0.5, 0.1702], ["Ga", 0.0, 0.8333, 0.1702], ["Ga", 1.0, 0.3333, 0.1702], ["N", 0.0, 0.5, 0.1841], ["N", 0.1667, 0.8333, 0.1841], ["N", 0.0, 0.0, 0.1841], ["N", 0.1667, 0.3333, 0.1841], ["N", 0.3333, 0.6667, 0.1841], ["N", 0.3333, 0.1667, 0.1841], ["N", 0.5, 0.5, 0.1841], ["N", 0.6667, 0.8333, 0.1841], ["N", 0.5, 0.0, 0.1841], ["N", 0.6667, 0.3333, 0.1841], ["N", 0.8333, 0.6667, 0.1841], ["N", 0.8333, 0.1667, 0.1841], ["Ga", 0.0, 0.5, 0.2269], ["Ga", 0.1667, 0.8333, 0.2269], ["Ga", 0.0, 0.0, 0.2269], ["Ga", 0.1667, 0.3333, 0.2269], ["Ga", 0.3333, 0.6667, 0.2269], ["Ga", 0.3333, 0.1667, 0.2269], ["Ga", 0.5, 0.5, 0.2269], ["Ga", 0.6667, 0.8333, 0.2269], ["Ga", 0.5, 0.0, 0.2269], ["Ga", 0.6667, 0.3333, 0.2269], ["Ga", 0.8333, 0.6667, 0.2269], ["Ga", 0.8333, 0.1667, 0.2269], ["N", 0.1667, 0.6667, 0.2409], ["N", 0.3333, 1.0, 0.2409], ["N", 0.1667, 0.1667, 0.2409], ["N", 0.3333, 0.5, 0.2409], ["N", 0.5, 0.8333, 0.2409], ["N", 0.5, 0.3333, 0.2409], ["N", 0.6667, 0.6667, 0.2409], ["N", 0.8333, 1.0, 0.2409], ["N", 0.6667, 0.1667, 0.2409], ["N", 0.8333, 0.5, 0.2409], ["N", 0.0, 0.8333, 0.2409], ["N", 1.0, 0.3333, 0.2409], ["H", 0.3333, 1.0, 0.2631], ["H", 0.1667, 0.1667, 0.2631], ["H", 0.3333, 0.5, 0.2631], ["H", 0.5, 0.8333, 0.2631], ["H", 0.6667, 0.6667, 0.2631], ["H", 0.6667, 0.1667, 0.2631], ["H", 0.8333, 0.5, 0.2631], ["H", 0.0, 0.8333, 0.2631], ["H", 1.0, 0.3333, 0.2631], ["Be", 0.8335, 0.5061, 0.9509], ["O", 0.7798, 0.5328, 0.7858], ["Be", 0.2066, 0.7252, 0.9463], ["Be", 0.9662, 0.8619, 0.7663], ["Be", 0.6181, 0.2141, 0.7592], ["La", 0.7104, 0.3492, 0.886], ["O", 0.7403, 0.5171, 0.7015], ["O", 0.6078, 0.2524, 0.7961], ["Be", 0.665, 0.8323, 0.7152], ["Be", 0.5318, 0.8019, 0.666], ["O", 0.0883, 0.5186, 0.8237], ["O", 0.0962, 0.2336, 0.9609], ["Be", 0.6602, 0.1182, 0.6658], ["Be", 0.963, 0.9538, 0.9267], ["O", 0.4538, 0.3185, 0.8315], ["O", 0.8133, 0.7781, 0.7814], ["O", 0.7936, 0.6134, 0.8778], ["O", 0.2614, 0.1561, 0.7318], ["O", 0.0981, 0.3288, 0.6541], ["Be", 0.1233, 0.1607, 0.8882], ["O", 0.4842, 0.4516, 0.7278], ["Be", 0.5291, 0.4725, 0.8438], ["Be", 0.2478, 0.9766, 0.7854], ["O", 0.9713, 0.0053, 0.8244], ["Be", 0.8512, 0.5103, 0.6554], ["Be", 0.4419, 0.4912, 0.7573], ["O", 0.4377, 0.9858, 0.8596], ["La", 0.5135, 0.7342, 0.8111], ["Be", 0.8162, 0.005, 0.6657], ["Be", 0.7106, 0.0238, 0.7538], ["Be", 0.9326, 0.6497, 0.8959], ["Be", 0.7807, 0.264, 0.714], ["O", 0.8361, 0.8668, 0.8692], ["Be", 0.8809, 0.2766, 0.7643], ["O", 0.8612, 0.1356, 0.7441], ["O", 0.122, 0.009, 0.7814], ["O", 0.2675, 0.6586, 0.7794], ["Be", 0.363, 0.1357, 0.9298], ["O", 0.5014, 0.7808, 0.857], ["Be", 0.5502, 0.3805, 0.9452], ["Be", 0.9799, 0.2954, 0.8899], ["Be", 0.4076, 0.3338, 0.8901], ["Be", 0.3314, 0.9447, 0.8328], ["O", 0.4966, 0.2848, 0.6915], ["Be", 0.9181, 0.0532, 0.7236], ["O", 0.3737, 0.1554, 0.6474], ["O", 0.9381, 0.7422, 0.8296], ["O", 0.2134, 0.7946, 0.8235], ["Be", 0.3248, 0.9713, 0.8808], ["Be", 0.7983, 0.6033, 0.8434], ["Be", 0.2979, 0.2653, 0.8409], ["O", 0.6681, 0.7913, 0.9628], ["O", 0.7091, 0.7118, 0.7234], ["O", 0.6022, 0.0609, 0.7642], ["O", 0.6739, 0.7078, 0.9153], ["Be", 0.9626, 0.4863, 0.8466], ["Be", 0.5137, 0.1561, 0.7042], ["Be", 0.6865, 0.603, 0.7931], ["La", 0.3934, 0.8202, 0.74], ["O", 0.1289, 0.7908, 0.9617], ["Be", 0.1314, 0.0536, 0.7496], ["Be", 0.7411, 0.4018, 0.8051], ["O", 0.9802, 0.0371, 0.6556], ["Be", 0.7695, 0.7319, 0.8884], ["O", 0.4702, 0.2906, 0.9167], ["O", 0.3474, 0.059, 0.811], ["Be", 0.6539, 0.1201, 0.797], ["O", 0.0112, 0.7442, 0.7687], ["Be", 0.2082, 0.5125, 0.8411], ["O", 0.9667, 0.472, 0.651], ["Be", 0.2686, 0.3912, 0.801], ["O", 0.8239, 0.1801, 0.9617], ["Be", 0.1417, 0.9364, 0.9023], ["O", 0.0117, 0.9552, 0.9606], ["Be", 0.1024, 0.0862, 0.8075], ["Be", 0.9964, 0.288, 0.725], ["Be", 0.4813, 0.8821, 0.9478], ["O", 0.9848, 0.9594, 0.7368], ["O", 0.0386, 0.3918, 0.7535], ["Be", 0.1938, 0.1999, 0.7089], ["O", 0.6514, 0.1597, 0.697], ["O", 0.5209, 0.7769, 0.699], ["O", 0.3292, 0.5066, 0.8248], ["La", 0.3287, 0.5174, 0.6857], ["O", 0.1711, 0.9123, 0.8684], ["O", 0.6809, 0.8686, 0.6512], ["O", 0.8326, 0.6576, 0.9604], ["Be", 0.995, 0.7927, 0.9498], ["O", 0.8781, 0.5131, 0.9172], ["Be", 0.6764, 0.66, 0.9488], ["O", 0.9892, 0.1622, 0.8804], ["O", 0.3491, 0.7474, 0.9602], ["La", 0.8774, 0.148, 0.8337], ["O", 0.3085, 0.9992, 0.9129], ["La", 0.4349, 0.6414, 0.8966], ["O", 0.6527, 0.5951, 0.8273], ["O", 0.2999, 0.1548, 0.9593], ["Be", 0.9154, 0.8693, 0.841], ["O", 0.2911, 0.9462, 0.7559], ["O", 0.2669, 0.2422, 0.8739], ["O", 0.1152, 0.0713, 0.9147], ["La", 0.904, 0.8012, 0.6897], ["Be", 0.2096, 0.5094, 0.7578], ["O", 0.9297, 0.3388, 0.7002], ["O", 0.8028, 0.4567, 0.8365], ["O", 0.3574, 0.0013, 0.6994], ["O", 0.1552, 0.6286, 0.9201], ["O", 0.8028, 0.9611, 0.6996], ["O", 0.8109, 0.1546, 0.6537], ["O", 0.9929, 0.8078, 0.9148], ["O", 0.0532, 0.1952, 0.7087], ["O", 0.6662, 0.1618, 0.9155], ["O", 0.5402, 0.0257, 0.9627], ["Be", 0.4498, 0.2968, 0.7239], ["O", 0.7008, 0.3797, 0.6515], ["Be", 0.0898, 0.1962, 0.6699], ["Be", 0.6435, 0.0244, 0.9032], ["O", 0.2514, 0.5828, 0.7254], ["Be", 0.9701, 0.2441, 0.9463], ["Be", 0.6431, 0.5541, 0.7189], ["Be", 0.1383, 0.6037, 0.8871], ["Be", 0.374, 0.0234, 0.6605], ["Be", 0.8393, 0.9976, 0.8862], ["O", 0.392, 0.6912, 0.651], ["Be", 0.1818, 0.6599, 0.8066], ["Be", 0.1441, 0.1208, 0.9498], ["O", 0.2255, 0.881, 0.6538], ["Be", 0.5662, 0.9507, 0.8532], ["O", 0.7104, 0.0261, 0.8739], ["O", 0.5625, 0.8807, 0.9204], ["O", 0.8715, 0.658, 0.6499], ["La", 0.9672, 0.5633, 0.7382], ["O", 0.8236, 0.2366, 0.7954], ["Be", 0.3403, 0.0612, 0.7334], ["Be", 0.6804, 0.1485, 0.9483], ["O", 0.9147, 0.3458, 0.8663], ["O", 0.0832, 0.7634, 0.7044], ["O", 0.2157, 0.5357, 0.8738], ["O", 0.1948, 0.2421, 0.8151], ["O", 0.5681, 0.6064, 0.7735], ["Be", 0.9046, 0.6924, 0.7943], ["O", 0.4962, 0.1956, 0.7382], ["O", 0.4958, 0.4778, 0.8765], ["Be", 0.3955, 0.2835, 0.6658], ["O", 0.8385, 0.9752, 0.9202], ["Be", 0.4688, 0.2109, 0.8124], ["O", 0.7732, 0.3167, 0.7451], ["Be", 0.9594, 0.3383, 0.666], ["Be", 0.2105, 0.8639, 0.6872], ["Be", 0.0934, 0.7729, 0.848], ["O", 0.0348, 0.6338, 0.8698], ["Be", 0.6393, 0.4008, 0.6798], ["O", 0.6474, 0.8637, 0.7508], ["Be", 0.0078, 0.4882, 0.9306], ["O", 0.25, 0.251, 0.6792], ["O", 0.4687, 0.4481, 0.6539], ["Be", 0.6953, 0.7482, 0.7576], ["O", 0.964, 0.4934, 0.9634], ["O", 0.6736, 0.3636, 0.959], ["Be", 0.6939, 0.8533, 0.9306], ["O", 0.5159, 0.0196, 0.6512], ["O", 0.541, 0.5067, 0.9577], ["O", 0.0019, 0.3467, 0.921], ["O", 0.2928, 0.4284, 0.7682], ["O", 0.6226, 0.9977, 0.8197]]}, "definitions": "The barrier for holes is the channel's valence edge less the insulator's, and that for electrons is the insulator's conduction edge less the channel's. By our own rule, the glass's valence edge passes over one filled level for every 20 anions, which in oxides usually puts it 0.2 to 0.7 eV under the highest, and with nitrogen can put it further. Its conduction edge passes over up to as many empty levels that are spread over fewer than ten atoms.", "run_times": ["r²SCAN and HSE06 on the channel's crystal (4 atoms): 11 s on 16 vCPUs (Intel Xeon).", "melt, quench and vibrations of the glass with PET-MAD, 6 runs (133 atoms): 3,466 to 3,728 s each on 4 vCPUs (AMD EPYC).", "r²SCAN relaxation of the glass in the DFT code, 6 runs (133 atoms): 137 to 280 s each on 16 vCPUs (Intel Xeon).", "levels of the glass in the DFT code, once with HSE06 and twice with dielectric-dependent PBE0, 6 runs (133 atoms): 236 to 399 s each on 16 vCPUs (Intel Xeon).", "melt and quench of the insulator on the channel with PET-MAD, 10 runs (333 atoms): 1,133 to 2,288 s each on 16 vCPUs (AMD EPYC, Intel Xeon).", "r²SCAN relaxation of the stack in the DFT code, 10 runs (423 atoms): 355 to 761 s each on 16 vCPUs (Intel Xeon)."]}